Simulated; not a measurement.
{"property": "binding energies and charge levels of a defect pair", "host": "wurtzite GaN", "formula": "GaN", "space_group": "P6_3mc", "defect": "Fe on a site of Ga next to Sn on a site of Ga", "symbol": "Fe_Ga–Sn_Ga", "method": "The defects' values and the gaps are calculated by DFT, and not measured. The main ones are the hybrid HSE06's, with r²SCAN's beside them where those were obtained. The program is the DFT code, a plane-wave PAW code, at 420 eV, with one mean-value k-point in each supercell. In every functional the cell is held at r²SCAN's lattice, and the host's sites and the distances between them are r²SCAN's. At each charge r²SCAN relaxed many starts in the small cell (sites, bonds made or broken, spins and random moves), and the best of those in the main cell. HSE06 then relaxed the best few at the charges that might be stable, with further starts where a carrier might settle on one atom. Charged cells have Kumagai and Oba's correction (Phys. Rev. B 89, 195205), by our own code, with the static permittivity. Band edges are the perfect crystal's in the same functional, a hybrid's from a coarse mesh plus r²SCAN's change to a fine one, and they aren't shifted to the measured gap. As a check of the size, r²SCAN's lowest structures were relaxed again in the large cell. There is no spin–orbit coupling, dispersion term or vibrational energy. Each run's spin is collinear and fixed. Open shells with no net spin were tried only on dangling bonds in a covalent crystal, or where some moments had turned over by themselves. Holes on separate anions were mostly tried only with parallel spins, so their net spin is undecided.", "known_error": "Against 60 measured levels of pairs, most of them in Si and none a deep one in an oxide, this method's HSE06 missed by 0.09 eV on average and by at most 0.42, so close levels or spins may be in the wrong order, and 14 of the 60 came out metastable or at or beyond a band's edge. Against 18 measured binding energies HSE06 missed by 0.21 eV on average and by at most 0.74, nearly always binding too strongly. Other functionals' values weren't checked against measurements. Levels in wide-gap oxides and nitrides are probably less sure, since they move with the share of exact exchange. The large cell moved about 95% of r²SCAN's levels and bindings by 0.09 eV or less, though it tends to move a layered host's further. Searching 61 defects again, with three times the random moves, found a lower state in HSE06 for 5 of them, by 0.2 to 0.5 eV, and at 7 of 183 stable charges.", "definitions": "The two parts are nearest neighbours of their kinds of site, and an interstitial lies beside its partner or on an atom beside it. A binding energy is the separate parts' energy less the pair's, so it's positive where they attract. At a fixed charge the parts share it in the cheapest way that their counted states allow, which may leave a hole (h⁺) or an electron (e⁻) to the crystal. At a given Fermi level each has its own stable charge, and electrons come and go at that level. A neutral defect is the lowest of its neutral state and its charged ones with their carriers given to the crystal, at the band's edge or self-trapped. Each charge has the lowest sites, shape and spin that were found for it, so a level may join states on unlike sites. Levels are thermodynamic. Stable charges, structures and unlabelled values are HSE06's. A level at or just beyond an edge is of a localised state, and may lie inside the real gap, above all where HSE06's is too narrow. Another functional's values are for the same charges, from its own valence band, and may lie outside its own gap. They're left out where no such state was obtained in it, or its lowest isn't counted. A state isn't counted if a carrier has over 30% of its weight spread on the far half of the atoms, so shallow, hydrogen-like levels are missing, and such a donor or acceptor shows as charged across the gap. Nor is one in which the host breaks down at an extreme charge, by joining its anions with more holes than the parts bring or by further atoms leaving their sites, though most that have a milder charge's shape do count, as do most pairs with v_O at +2. Such states weren't searched in full. A state's energy is its cell's less the perfect cell's, with its electrons exchanged at the valence band's top and no reservoir for its atoms. Its nearest atoms are in Å from its middle. An atom's moment is the spin in its share of the cell, which can be a neighbour's dangling bond's. A small v is a vacancy.", "notes_with_values_in_HSE06_unless_they_name_another_method": [], "band_gap_eV": {"HSE06": 3.2, "r2SCAN": 2.35}, "binding_energies": {"at_fixed_charge": [{"reaction": "Fe_Ga(0) + Sn_Ga(+1) → Fe_Ga–Sn_Ga(+1)", "binding_eV": {"HSE06": 0.01, "r2SCAN": 0.02, "r2SCAN_in_the_large_cell": 0.02}}, {"reaction": "Fe_Ga(-1) + Sn_Ga(+1) → Fe_Ga–Sn_Ga(0)", "binding_eV": {"HSE06": 0.52, "r2SCAN": 0.53, "r2SCAN_in_the_large_cell": 0.53}}], "by_fermi_level_in_HSE06": [{"fermi_level": "the valence band's top", "reaction": "Fe_Ga(0) + Sn_Ga(+1) → Fe_Ga–Sn_Ga(+1)", "binding_eV": {"HSE06": 0.01}}, {"fermi_level": "mid-gap", "reaction": "Fe_Ga(0) + Sn_Ga(+1) → Fe_Ga–Sn_Ga(+1)", "binding_eV": {"HSE06": 0.01}}, {"fermi_level": "the conduction band's bottom", "reaction": "Fe_Ga(-1) + Sn_Ga(+1) → Fe_Ga–Sn_Ga(0)", "binding_eV": {"HSE06": 0.52}}], "between_neutral_defects_in_HSE06": {"binding_eV": {"HSE06": 0.96}, "with_their_carriers_in_the_crystal": ["Sn_Ga(+1)"]}}, "stable_charges_in_HSE06": [1, 0], "charge_transition_levels": [{"transition": "(+1/0)", "above_valence_band_eV": {"HSE06": 2.24, "r2SCAN": 1.99, "r2SCAN_in_the_large_cell": 2.0}, "below_conduction_band_in_HSE06_eV": 0.95}], "parts_alone": {"Fe_Ga": {"stable_charges_in_HSE06": [0, -1], "charge_transition_levels": [{"transition": "(0/-1)", "above_valence_band_eV": {"HSE06": 2.75, "r2SCAN": 2.51, "r2SCAN_in_the_large_cell": 2.51}, "below_conduction_band_in_HSE06_eV": 0.45}]}, "Sn_Ga": {"stable_charges_in_HSE06": [1], "charge_transition_levels": []}}, "states": [{"method": "HSE06", "charge": 4, "stable_for_fermi_levels_eV": null, "net_spin_μB": 2, "structure": "One Fe lies on a 4-fold site of Ga, with 4 N at 1.75 to 1.82 Å. One Sn lies on a 4-fold site of Ga, with 4 N at 2.02 to 2.11 Å. Those two atoms are 3.25 Å apart. Its largest moments, in μB, are 2.35 on Fe.", "energy_eV": {"HSE06": -2937.054}, "of_which_Kumagai_Oba_correction_eV": 2.819}, {"method": "HSE06", "charge": 3, "stable_for_fermi_levels_eV": null, "net_spin_μB": 1, "structure": "One Fe lies on a 4-fold site of Ga, with 4 N at 1.77 to 1.82 Å. One Sn lies on a 4-fold site of Ga, with 4 N at 2.02 to 2.10 Å. Those two atoms are 3.24 Å apart. Its largest moments, in μB, are 1.18 on Fe.", "energy_eV": {"HSE06": -2937.891}, "of_which_Kumagai_Oba_correction_eV": 1.688}, {"method": "HSE06", "charge": 2, "stable_for_fermi_levels_eV": null, "net_spin_μB": 4, "structure": "One Fe lies on a 4-fold site of Ga, with 4 N at 1.90 to 1.97 Å. One Sn lies on a 4-fold site of Ga, with 4 N at 2.03 to 2.04 Å. Those two atoms are 3.23 Å apart. Its largest moments, in μB, are 3.87 on Fe, 0.14 on N and 0.14 on N.", "energy_eV": {"HSE06": -2939.046}, "of_which_Kumagai_Oba_correction_eV": 0.816}, {"method": "HSE06", "charge": 1, "stable_for_fermi_levels_eV": [0.0, 2.24], "net_spin_μB": 5, "structure": "One Fe lies on a 4-fold site of Ga, with 4 N at 1.95 to 1.99 Å. One Sn lies on a 4-fold site of Ga, with 4 N at 2.03 to 2.04 Å. Those two atoms are 3.24 Å apart. Its largest moments, in μB, are 4.13 on Fe, 0.18 on N, 0.17 on N, 0.17 on N and 0.14 on N.", "energy_eV": {"HSE06": -2939.421}, "of_which_Kumagai_Oba_correction_eV": 0.266, "nearest_atoms": ["Fe -0.81 0.47 1.32", "Sn 0.81 -0.47 -1.32", "N -0.79 0.45 3.27", "N -2.39 -0.47 0.64", "N -0.78 2.31 0.64", "N 0.83 -0.48 0.72", "N 2.48 0.49 -1.98", "N 0.81 -2.39 -1.98", "N -0.86 0.49 -1.97"]}, {"method": "HSE06", "charge": 0, "stable_for_fermi_levels_eV": [2.24, 3.2], "net_spin_μB": 4, "structure": "One Fe lies on a 4-fold site of Ga, with 4 N at 2.00 to 2.10 Å. One Sn lies on a 4-fold site of Ga, with 4 N at 2.00 to 2.07 Å. Those two atoms are 3.25 Å apart. Its largest moments, in μB, are 3.62 on Fe.", "energy_eV": {"HSE06": -2937.177}, "of_which_Kumagai_Oba_correction_eV": 0, "nearest_atoms": ["Fe 0.82 -0.47 -1.32", "Sn -0.82 0.47 1.32", "N 2.44 0.55 -1.90", "N 0.74 -2.38 -1.90", "N 0.85 -0.49 0.77", "N -2.51 -0.48 0.69", "N -0.84 2.41 0.69", "N -0.85 0.49 3.39", "N -0.92 0.53 -1.87"], "next_state_found": {"method": "HSE06", "higher_by_eV": {"HSE06": 0.02}, "net_spin_μB": 4, "structure": "One Fe lies on a 4-fold site of Ga, with 4 N at 2.01 to 2.08 Å. One Sn lies on a 4-fold site of Ga, with 4 N at 2.01 to 2.05 Å. Those two atoms are 3.24 Å apart. Its largest moments, in μB, are 3.62 on Fe."}}, {"method": "HSE06", "charge": -1, "stable_for_fermi_levels_eV": null, "net_spin_μB": 3, "structure": "One Sn lies on a 4-fold site of Ga, with 4 N at 2.06 to 2.14 Å. One Fe lies on a 4-fold site of Ga, with 4 N at 2.01 to 2.17 Å. Those two atoms are 2.74 Å apart. Its largest moments, in μB, are 3.40 on Fe, -0.18 on Sn and -0.10 on N.", "energy_eV": {"HSE06": -2933.129}, "of_which_Kumagai_Oba_correction_eV": 0.066}], "search": {"charges_tried": [-1, 0, 1, 2, 3, 4, 5], "r2SCAN_relaxations_in_the_small_cell": 364, "r2SCAN_relaxations_in_the_main_cell": 35, "HSE06_relaxations": 10}, "host_crystal": {"lattice": "relaxed in r²SCAN", "primitive_cell_Å": ["3.1830 0.0000 0.0000", "-1.5915 2.7566 0.0000", "0.0000 0.0000 5.1833"], "atoms_Å": ["Ga 0.0000 1.8377 0.0001", "Ga 1.5915 0.9189 2.5917", "N 0.0000 1.8377 1.9530", "N 1.5915 0.9189 4.5447"], "static_permittivity_in_r2SCAN_xx_yy_zz": [9.6, 9.6, 10.6], "supercells": {"small": {"atoms": 72, "nearest_image_Å": 9.9}, "main": {"atoms": 156, "nearest_image_Å": 12.6, "matrix": [[3, -1, 1], [-2, -3, 2], [1, -2, -2]], "k_point": [0.23, 0.27, 0.25]}, "large": {"atoms": 312, "nearest_image_Å": 16.4}}}, "run_times": ["search of many r²SCAN relaxations, four at a time, in the small cell, 10 runs (72 atoms): 705 to 3,270 s each on 16 vCPUs (AMD EPYC).", "r²SCAN relaxation, in the main cell, 40 runs: 49 to 796 s each on 8 vCPUs (AMD EPYC, Intel Xeon).", "HSE06 band edges, in the primitive cell (4 atoms): 11 s on 32 vCPUs (AMD EPYC).", "r²SCAN band edges, in the primitive cell, 2 runs (4 atoms): 6 to 9 s each on 32 vCPUs (AMD EPYC).", "HSE06 relaxation, in the main cell, 11 runs: 6 to 24 s each on one H100.", "r²SCAN relaxation, in the large cell: 58 s on 32 vCPUs (AMD EPYC).", "r²SCAN relaxation, in the large cell, 2 runs: 9 to 11 s each on one H100."]}